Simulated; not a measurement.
{"formula": "Hf3O3N2", "space_group": "Cm", "property": "band gap", "method": {"name": "HSE06, without phonons or spin–orbit coupling, but for the values that name the coupling", "program": "dft"}, "notes": ["HSE06's band edges were sought on its k-mesh, at points where the ground state's bands lie at or near their edges, and where its own levels pointed to a narrower gap. So a place that symmetry doesn't fix is usually taken from those bands, and is only rough.", "The change that spin–orbit coupling makes to the gap is from HSE06 made self-consistent with it.", "Coordinates of k are in the reciprocal axes of the conventional cell."], "caution": "The crystal's structure or ground state is in some doubt; see the notes after the results.", "structure": {"cell": {"a": 10.568, "b": 3.988, "c": 10.609, "beta": 90.64}, "sites": [["Hf", "2a", 0, 0, 0], ["Hf", "2a", 0.0063, 0, 0.3844], ["Hf", "2a", 0.055, 0, 0.6908], ["Hf", "2a", 0.6798, 0, 0.1912], ["Hf", "2a", 0.7188, 0, 0.4992], ["Hf", "2a", 0.7263, 0, 0.8844], ["O", "2a", 0.1095, 0, 0.1823], ["O", "2a", 0.5532, 0, 0.0202], ["O", "2a", 0.6149, 0, 0.6883], ["O", "2a", 0.8179, 0, 0.3276], ["O", "2a", 0.9054, 0, 0.8198], ["O", "2a", 0.9073, 0, 0.5551], ["N", "2a", 0.1588, 0, 0.8652], ["N", "2a", 0.1623, 0, 0.5205], ["N", "2a", 0.5637, 0, 0.3606], ["N", "2a", 0.8168, 0, 0.0552]], "relaxed_in": "r²SCAN", "starting_structure": "a calculated one from the Alexandria database"}, "values": {"band_gap_eV": 4.55, "gap_type": "indirect", "valence_top_at": "near k = (0.76, 0.23, −0.18)", "conduction_bottom_at": "zone-boundary point k = (1, 0, −0.5)", "least_direct_gap_eV": 4.8, "least_direct_gap_at": "zone-boundary point k = (1, 0, −0.5)", "band_gap_with_spin_orbit_eV": 4.53, "least_direct_gap_with_spin_orbit_eV": 4.77}, "ground_state": {"method": "r²SCAN", "program": "dft", "energy_above_hull_meV_per_atom": 58, "band_gap_eV": 3.69, "band_gap_with_spin_orbit_eV": 3.67, "magnetic_order": "none"}, "notes_on_the_results": {"notes": ["The remaining notes are on the crystal's structure and ground state.", "The crystal lies 58 meV per atom above another structure of this formula, one from our own calculations in space group Cmc2_1."], "on_the_method": {"known_error": "In our tests on crystals other than halides to which it gave 4 to 6 eV, HSE06 missed 14 measured band gaps by 0.4 eV on average, nearly always too narrow, and 28 edges of absorption by as much, either way."}}, "run_times": {"this_property": ["HSE06 single point with band energies, 2 runs (16 atoms, 24 k-points): 33 s (bands at 2 k-points) and 38 s (bands at 7 k-points) on 16 vCPUs (AMD EPYC).", "HSE06+SOC single point with band energies (16 atoms, 24 k-points, bands at 2 k-points): 3.5 min on 32 vCPUs (AMD EPYC).", "Together these used 2.2 vCPU-hours."]}}